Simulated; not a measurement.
{"formula": "Ca2AlTiO5", "space_group": "Cc", "property": "refractive index and optical absorption", "method": {"name": "r²SCAN+U by independent particles, moved to HSE06's gap, without excitons, local fields, phonons or spin–orbit coupling", "program": "dft", "known_error": "We have no test on magnets, and in our tests on 54 other crystals with direct gaps over 1.2 eV, it missed the refractive index measured below the gap by 3% on average."}, "notes": ["In a magnet one shift for all transitions is crude, and those within an ion's own shell, which colour many such crystals, are missing.", "HSE06 can hold up moments and open a false gap in a compound that is really a metal, as many with one d electron or a mixed valence are.", "The onsets share the error of HSE06's gap. In our tests on seven magnetic oxides of Ti or V, HSE06's gap was 0.9 to 2.2 eV wider than the measured one.", "The remaining notes are on the crystal's structure and ground state.", "r²SCAN+U can choose the wrong magnetic order, or give one to a crystal that really has none.", "A U can give moments to a compound with one d electron that really has none, as it does the metal SrVO₃, and VO₂, whose ions really pair.", "With a U, an order of the d orbitals can distort a crystal far more than it really does."], "caution": "Some of these results are doubtful; see the notes after them.", "values": {"refractive_index_at_long_wavelengths": 1.92, "electronic_permittivity": 3.68, "refractive_index_at_589_nm": 2.04, "refractive_index_at_589_nm_by_polarisation": {"perpendicular to the bc plane": 1.86, "along b": 2.12, "along c": 2.13}, "birefringence_at_long_wavelengths": 0.142, "birefringence_at_589_nm": 0.264, "abbe_number": null, "onset_of_direct_absorption_at_1_per_μm_eV": 2.46, "onset_above_band_gap_eV": 0.52, "onset_of_direct_absorption_at_10_per_μm_eV": 2.64, "direct_absorption_at_589_nm_per_μm": 0.018, "efficiency_of_an_ideal_solar_cell_0.5_μm_thick_by_direct_absorption_percent": 10.8}, "structure": {"cell": {"a": 15.404, "b": 5.653, "c": 5.456, "beta": 110.07}, "sites": [["Ca", "4a", 0, 0.2209, 0], ["Ca", "4a", 0.2263, 0.2754, 0.1593], ["Al", "4a", 0.3606, 0.1781, 0.7855], ["Ti", "4a", 0.1122, 0.2511, 0.5827], ["O", "4a", 0.0934, 0.4577, 0.8444], ["O", "4a", 0.1308, 0.0429, 0.3212], ["O", "4a", 0.2598, 0.332, 0.7597], ["O", "4a", 0.359, 0.0871, 0.4656], ["O", "4a", 0.4654, 0.3267, 0.9189]], "relaxed_in": "r²SCAN+U (U = 1.4 eV on Ti)", "starting_structure": "a calculated one from the Materials Project"}, "ground_state": {"method": "r²SCAN+U", "program": "dft", "energy_above_hull_meV_per_atom": 13, "magnetic_order": "ferromagnetic", "kind_of_order_is_decided_in_this_method": false}, "notes_on_the_results": {"notes": ["Every transition is moved up by 0.81 eV, which makes the least direct gap 1.98 eV, as in HSE06. The band gap in HSE06 is 1.94 eV, and without phonons nothing is absorbed between the two.", "The transition across r²SCAN+U's least direct gap, at Γ, is forbidden or nearly so: its Kane energy 2|p|²/m is under 0.01 eV. No transition at that point up to 3.0 eV higher has a mean Kane energy of 1 eV.", "Direct absorption that is under 1 per μm, but can still matter in a thick piece, begins at the least direct gap of 1.98 eV.", "Some polarisation reaches 1 per μm at 2.43 eV, and at 2.66 eV all of them do, a spread of 0.22 eV. The first polarisation lies at 8° from c and the last perpendicular to the bc plane, 83° apart.", "Up to 9 eV, the mean ε₂, smoothed by 0.1 eV, has peaks of 2.2 at 2.8 eV and 3.2 at 7.0 eV.", "Light of 589 nm lies above the direct gap, so the index there is the real part of a complex one, which we haven't tested and which can change fast with the wavelength. The mean index rises by 0.3110 from 656 to 486 nm, for an Abbe number of 3.3, which doesn't count, since the crystal absorbs at or near those wavelengths.", "Sunlight (AM1.5G) offers 16.0 mA/cm² above the band gap of 1.94 eV, of which a film 500 nm thick on a mirror, with no reflection at its front, absorbs 7.2. With only the radiative loss of a perfect absorber with that gap, a film's efficiency would be 10.8%.", "The remaining notes are on the crystal's structure and ground state.", "The crystal's relaxation began in space group Ima2 with 18 atoms in the primitive cell, and didn't keep that symmetry.", "The magnetic order is undecided, since the lowest states are too close to rank with confidence."]}, "run_times": {"this_property": ["HSE06 single point with band energies (18 atoms, 32 k-points, bands at 6 k-points, spin-polarised): 62 s on 16 vCPUs (AMD EPYC).", "r²SCAN+U single point with independent-particle optics (18 atoms, 288 k-points, 147 bands, k·p interpolation between the k-points, spin-polarised): 2.3 min on 16 vCPUs (AMD EPYC).", "r²SCAN+U single point with independent-particle optics (18 atoms, 288 k-points, 1 k-point for the optics, 53 empty bands, spin-polarised): 1.7 min on 16 vCPUs (AMD EPYC).", "Together these used 81 vCPU-minutes."]}}